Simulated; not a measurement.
{"property": "cleavage", "host": "Ru", "host_structure": "hcp", "plane": "(1 1 -2 2)", "series": ["The cleavage of hcp Ru", "The cleavage of hcp crystals on (1 1 -2 2)"], "definition": "The work of separation is the energy to part the crystal at a cut, per unit area, and so is the sum of the two new faces' energies. The rigid one moves the two sides apart with no atom relaxed, and the traction is its slope with the opening. The cut is the one with the lowest relaxed work that was found in the plane's own cell, and the lowest work also counts any wider cell that was searched. Griffith's toughness is the stress intensity at which a sharp mode-I crack on this plane releases the lowest work, by anisotropic elasticity in plane strain. It is given as a range over the directions of the crack's front. It leaves out lattice trapping and plastic flow, so a ductile metal's real toughness is far higher. The z axis is the plane's normal, so a slab's upper face is (1 1 -2 2).", "method": "r²SCAN in VASP 6.6.1 (a patched build), on 28 atoms that are 16.0 Å thick, in a cell of 4.68 × 5.05 Å, with about 12.5 Å of vacuum once they're apart. The learned potential PET-MAD ranked 2 cuts of the plane's own cell, and searched the lowest for other forms, in 64 relaxations from shakes and bursts of heat. It searched 3 doubled cells likewise, for reconstructions and stepped cuts, in 259 more. r²SCAN then relaxed the starts that are listed, and every value and structure here is DFT's. No atom was added or removed, and a reconstruction of a longer period would be missed. Proposed forms in which a layer peels off, or a whole dense plane of a clean face slides onto other sites, were left out, since in a metastable crystal they begin another phase. The slab's middle, with 8 of its atoms, was held as in the crystal. The rest was relaxed on 48 k-points, and the energy is on 144 k-points, with Methfessel–Paxton smearing of 0.16 eV and, where its faces differ, a dipole correction. A relaxation had that only if the slab has a gap and its two vacuum levels differ by over 1 eV. The closed cell has the same points in the plane, and its cut was opened by lengthening its third vector, with fewer points along that as it opens, which can move the curve's tail by up to 3% of the work. All values are from plane waves to 600 eV and the PAW dataset Ru_sv_GW. Stresses were corrected for the basis's Pulay stress. Moments, parallel on each face, were tried on any d elements among the atoms that lose bonds. A magnetic state is given if it's over 4 meV lower, so where moments are just setting in, a traction can be too high by a few per cent of the peak. PBEsol, RPBE and r²SCAN+rVV10 repeated the key energies, and the traction at r²SCAN's peak, as single points on its structures, strained to their own lattices, but for r²SCAN+rVV10, which is on r²SCAN's. The other functionals had the starting moments of r²SCAN's magnetic states, and tried no others. Bader's charges are from critic2. Neighbours are listed out to 3.22 Å, or to 1.22 times the nearest one's distance if that is more, and gaps are those on the k-mesh. There is no spin–orbit coupling, zero-point motion or temperature.", "known_errors": "The main method missed its check against published measurements, most of them taken from abstracts or at second hand: Griffith's toughness was off by 64% (1.3 MPa√m) at the median of 12 measured planes of metallic crystals, and too low in 9, as plastic flow adds to the real one, and the order was right in 60% of the pairs whose measurements differ by over 30%. The plane of lowest toughness was one that is seen to cleave most readily in 36 of 47 crystals. In a sample of planes, a finer k-mesh or a thicker slab moved the work by under 1%, but by 3% where a face reconstructs deeply. Single points in a second code, our DFT code, on the same structures gave most works within 2%, and all within about 4%. With dispersion a slab still attracts its images: twice the vacuum raised such functionals' works by up to 0.013 J/m², which is 3% of a layered crystal's. A harder search of the wider cells was then added wherever a wider form competes, except in metallic elements, but such a plane may have a still lower one. The traction is that of the cut of the lowest rigid work, and on the learned potential another cut's peak is over 10% lower in 4% of planes.", "rigid_work_of_separation_J_per_m2": {"r2SCAN": 7.15, "PBEsol": 7.6, "RPBE": 6.1, "r2SCAN+rVV10": 8.0}, "relaxed_work_of_separation_J_per_m2": {"r2SCAN": 6.83, "PBEsol": 7.28, "RPBE": 5.83, "r2SCAN+rVV10": 7.65}, "agreement_on_the_lowest_work": "The methods span 1.82 J/m², or 26% of their mean size.", "peak_traction_GPa": {"r2SCAN": 44.1, "PBEsol": 46.8, "RPBE": 38.9, "r2SCAN+rVV10": 46.5}, "agreement_on_the_traction": "The methods span 7.9 GPa, or 18% of their mean size.", "opening_at_the_peak_r2SCAN_ang": 0.54, "Griffith_toughness_r2SCAN_MPa_sqrt_m": [1.91, 1.94], "stiffness_along_the_normal_r2SCAN_GPa": 603, "cut": {"bonds_broken_in_the_cell": "6 Ru–Ru of 2.64 Å, 8 Ru–Ru of 2.70 Å", "outermost_atoms": "2 Ru on both faces", "gap_between_its_atomic_planes_ang": 1.14, "bonds_broken_per_nm2": 59.2, "rigid_work_per_broken_bond_r2SCAN_eV": 0.75}, "perfect_crystal_r2SCAN": {"space_group": "P6_3/mmc (194)", "conventional_cell_to_which_the_indices_refer": {"a_ang": 2.704, "c_ang": 4.26, "gamma": 120.0}, "atoms": [{"element": "Ru", "neighbours_ang": "6 Ru at 2.641, 6 Ru at 2.704", "bader_charge_e": 0.0}]}, "rigid_opening_r2SCAN": {"columns": ["opening_ang", "energy_J_per_m2", "traction_GPa"], "rows": ["0 | 0.0 | 0.0", "0.15 | 0.205 | 25.2", "0.3 | 0.691 | 38.3", "0.45 | 1.309 | 43.4", "0.54 | 1.702 | 44.1", "0.6 | 1.965 | 43.8", "0.8 | 2.814 | 40.8", "1.05 | 3.758 | 34.8", "1.4 | 4.816 | 26.1", "1.9 | 5.846 | 16.0", "2.6 | 6.619 | 7.22", "3.6 | 7.016 | 2.03", "apart | 7.147 | –"]}, "starts_on_the_coarser_mesh_r2SCAN": [{"start": "the rigid cut", "work_J_per_m2": 6.83, "ended": "as the one given"}, {"start": "the rigid cut", "cut": {"bonds_broken_in_the_cell": "8 Ru–Ru of 2.64 Å, 8 Ru–Ru of 2.70 Å", "outermost_atoms": "1 Ru on both faces", "shape": "it shares one atomic plane's atoms between the sides"}, "work_J_per_m2": 7.58}, {"start": "a shake of the best", "work_J_per_m2": 6.83}], "relaxed_slab_r2SCAN": {"work_function_eV": 4.61, "outermost_atoms_of_either_face": [{"element": "Ru", "depth_ang": 0.0, "moved_outwards_ang": -0.14, "moved_sideways_ang": 0.03, "neighbours_ang": "1 Ru at 2.516, 1 Ru at 2.596, 1 Ru at 2.610, 3 Ru at 2.624, 1 Ru at 2.655", "bader_charge_e": -0.06}, {"element": "Ru", "depth_ang": 0.99, "moved_outwards_ang": 0.01, "moved_sideways_ang": 0.02, "neighbours_ang": "1 Ru at 2.610, 4 Ru at 2.631, 1 Ru at 2.637, 1 Ru at 2.655, 1 Ru at 2.684, 1 Ru at 2.707, 1 Ru at 2.749", "bader_charge_e": -0.03}, {"element": "Ru", "depth_ang": 2.15, "moved_outwards_ang": -0.01, "moved_sideways_ang": 0.02, "neighbours_ang": "1 Ru at 2.516, 1 Ru at 2.596, 2 Ru at 2.638, 3 Ru at 2.652, 1 Ru at 2.664, 1 Ru at 2.684, 2 Ru at 2.718, 1 Ru at 2.749", "bader_charge_e": 0.05}], "structure": {"cell_ang": [[4.684, 0.0, 0.0], [0.0, 5.046, 0.0], [0.0, 0.0, 27.3]], "atoms_ang": ["Ru 0.813 0.184 6.394", "Ru -3.155 2.707 6.394", "Ru 3.139 -0.536 7.380", "Ru -0.797 1.987 7.380", "Ru 5.443 -1.276 8.540", "Ru 1.583 1.247 8.540", "Ru 7.818 -1.983 9.666", "Ru 3.891 0.540 9.666", "Ru 10.146 -2.735 10.827", "Ru 6.247 -0.212 10.827", "Ru 12.490 -3.448 11.958", "Ru 8.587 -0.925 11.958", "Ru 14.832 -4.173 13.099", "Ru 10.929 -1.650 13.099", "Ru 17.174 -4.897 14.241", "Ru 13.271 -2.374 14.241", "Ru 19.516 -5.622 15.382", "Ru 15.613 -3.099 15.382", "Ru 21.855 -6.335 16.513", "Ru 17.957 -3.812 16.513", "Ru 24.211 -7.087 17.674", "Ru 20.285 -4.564 17.674", "Ru 26.520 -7.795 18.800", "Ru 22.660 -5.272 18.800", "Ru 28.899 -8.534 19.961", "Ru 24.964 -6.011 19.961", "Ru 31.257 -9.255 20.946", "Ru 27.290 -6.731 20.946"]}}, "run_times": ["r²SCAN relaxation of the crystal, in VASP (2 atoms): 491 s on 16 vCPUs (AMD EPYC).", "a search of cuts and their faces on the learned potential PET-MAD (28 atoms): 249 s on 16 vCPUs (AMD EPYC).", "r²SCAN relaxation of a slab, in VASP, 2 runs (28 atoms): 4,232 to 5,925 s each on 32 vCPUs (AMD EPYC).", "r²SCAN trial of moments, in VASP (28 atoms): 2,899 s on 32 vCPUs (Intel Xeon).", "r²SCAN relaxation of a slab, from a shake, in VASP (28 atoms): 5,729 s on 32 vCPUs (Intel Xeon).", "r²SCAN single point of a slab, in VASP, 4 runs (28 atoms): 829 to 11,565 s each on 32 vCPUs (AMD EPYC, Intel Xeon).", "r²SCAN single point of the closed cell, in VASP (28 atoms): 2,732 s on 32 vCPUs (AMD EPYC).", "r²SCAN single point of a partly opened cut, in VASP, 11 runs (28 atoms): 2,436 to 4,078 s each on 32 vCPUs (AMD EPYC, Intel Xeon).", "PBEsol relaxation of the crystal, in VASP (2 atoms): 73 s on 16 vCPUs (AMD EPYC).", "PBEsol single point of the closed cell, in VASP (28 atoms): 3,385 s on 32 vCPUs (AMD EPYC).", "PBEsol single point of a slab, in VASP, 2 runs (28 atoms): 1,555 to 1,639 s each on 32 vCPUs (AMD EPYC).", "PBEsol single point of a partly opened cut, in VASP (28 atoms): 2,570 s on 32 vCPUs (AMD EPYC).", "RPBE relaxation of the crystal, in VASP (2 atoms): 80 s on 16 vCPUs (AMD EPYC).", "RPBE single point of the closed cell, in VASP (28 atoms): 1,784 s on 32 vCPUs (AMD EPYC).", "RPBE single point of a slab, in VASP, 2 runs (28 atoms): 1,732 to 1,870 s each on 32 vCPUs (AMD EPYC).", "RPBE single point of a partly opened cut, in VASP (28 atoms): 3,015 s on 32 vCPUs (AMD EPYC).", "r²SCAN+rVV10 single point of the closed cell, in VASP (28 atoms): 2,061 s on 32 vCPUs (AMD EPYC).", "r²SCAN+rVV10 single point of a slab, in VASP, 2 runs (28 atoms): 2,120 to 4,773 s each on 32 vCPUs (Intel Xeon).", "r²SCAN+rVV10 single point of a partly opened cut, in VASP (28 atoms): 2,557 s on 32 vCPUs (Intel Xeon).", "a search of faces in a wider cell on the learned potential PET-MAD, 3 runs (56 atoms): 621 to 694 s each on 16 vCPUs (AMD EPYC).", "r²SCAN phonons and stiffness of the unstrained crystal, in VASP (36 atoms): 9,406 s on 32 vCPUs (AMD EPYC)."]}